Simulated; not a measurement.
{"formula": "GdEr4Al15", "space_group": "R-3m", "property": "Bader charges", "method": {"name": "r²SCAN, with Bader's analysis of the density", "program": "our DFT code", "known_error": "In our tests on ten compounds of lanthanides with 4f in the core, our DFT code's charge on the lanthanide was 0.03 to 0.08 e higher than VASP's, and no other element's differed by more."}, "notes": ["Sites are numbered by element in the order of the structure's list, and are given only where an element's atoms differ by 0.05 e or more.", "A Bader charge is not an oxidation state: in a salt it's usually smaller, and in an alloy it also counts how the atoms share the space.", "Our own script averages the atoms' charges, and gives any maximum of the density on a bond between two like atoms of a non-metal or metalloid to those atoms.", "Electrons between the atoms, as in an electride, count as an atom's unless the density has a maximum there.", "The remaining notes are on the crystal's structure and ground state.", "Er is calculated as trivalent, with its 4f electrons held in the core, so their moment and levels are left out. Its PAW file is pslibrary's, regenerated with an added f projector that was set by agreement with VASP.", "r²SCAN can choose the wrong magnetic order in a metal."], "caution": "The crystal's structure or ground state is in some doubt; see the notes after the results.", "structure": {"cell": {"a": 6.054, "c": 35.626}, "sites": [["Gd", "3a", 0, 0, 0], ["Er", "6c", 0, 0, 0.1311], ["Er", "6c", 0, 0, 0.4001], ["Al", "9e", 0.5, 0, 0], ["Al", "18h", 0.1492, 0.8508, 0.7332], ["Al", "18h", 0.1639, 0.8361, 0.1998]], "relaxed_in": "r²SCAN", "starting_structure": "a calculated one from the Materials Project"}, "values": {"mean_charges_e": {"Gd": 1.06, "Er": 1.18, "Al": -0.38}, "charges_of_unlike_sites_e": {"Al1": -0.32, "Al2": -0.44, "Al3": -0.36}, "mean_basin_volumes_Å3": {"Gd": 18.3, "Er": 16.4, "Al": 19.5}}, "ground_state": {"method": "r²SCAN", "program": "our DFT code", "energy_above_hull_meV_per_atom": 2, "magnetic_order_without_the_4f_moments_of_Er": "antiferromagnetic"}, "notes_on_the_results": {"notes": ["The remaining notes are on the crystal's structure and ground state.", "A non-collinear magnetic order, of which none was calculated, is likely to be lower."]}, "run_times": {"this_property": ["Our DFT code, r²SCAN single point with Bader charges (40 atoms, 128 k-points, spin-polarised): 2.2 min on 16 vCPUs (AMD EPYC)."]}}